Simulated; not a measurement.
{"series": "Wet etching by water, with no further water molecules: Si–OSiH₃, with F or OSiH₃ on the centre", "what_changes": "the number of OSiH₃ groups on the centre", "about": "These values are gathered from the members' own records, and the series may have further members that aren't given here. A pair of members is compared in the methods that have both. The methods disagree on it if two put it in opposite orders, each by more than any stated margin, and it's otherwise too close to tell if one is within that margin. Signs are counted likewise. A percentage is null where the mean size is within the margin. Agreement between methods doesn't show that they're right.", "quantities": [{"quantity": "the free-energy barrier at 25 °C, in kJ/mol, as the largest rise from the separate reactants, their complex or an intermediate", "methods_and_checks": ["Each cluster is a free molecule, whose name gives the bond that breaks after a dash, or as atoms 1 and 2 of its SMILES, and one step's rate isn't a film's etch rate. The functionals' values are def2-TZVPD single points by PySCF 2.15.1, in SMD water unless another continuum is named, on B3LYP-D4's structures, which a learned potential proposed, and with B3LYP-D4's vibrations. Any CCSD(T) is Psi4 1.11's DLPNO, with MP2's correction to the basis limit and ωB97M-V's solvation. The separate reactants are the cluster alone, and the etchant with its waters, each at 1 mol/L but for water, which is pure. Every method's barrier is along the path whose top is the lowest found by ωB97M-V, though it may start from a minimum beside that path, and every method's highest free energy is on that same path, which needn't be the lowest by the other methods. These calculations missed their check against measurements. ωB97M-V's barriers are 13 kJ/mol (17%) off on average for molecules in water, and order 49 of 53 clearly different pairs rightly, but its differences are about as far off as the measured ones are large. Against films' etch rates it's 27 kJ/mol (30%) off for Si, Ge and their compounds, and 44 (54%) too low for metals' oxides. It orders only 24 of 35 clear pairs of films rightly, and wrongly makes nitride faster than silica in dilute HF, and Ge slower than Si in H₂O₂."], "members": [{"member": "SiF₃–OSiH₃", "note": "Associative.", "ωB97M-V": 112.0, "PBE0-D3(BJ)": 108.1, "r²SCAN-D4": 103.1, "LC-ωPBE-D3(BJ)": 109.4, "CCSD(T)": 124.2, "ωB97M-V in C-PCM": 112.8}, {"member": "Si(OSiH₃)F₂–OSiH₃", "note": "Direct.", "ωB97M-V": 126.0, "PBE0-D3(BJ)": 123.1, "r²SCAN-D4": 117.3, "LC-ωPBE-D3(BJ)": 124.4, "CCSD(T)": 138.8, "ωB97M-V in C-PCM": 127.1}], "agreement": {"margin": 4.0, "all methods": {"on_each_member's_sign": {"agree": 2, "disagree": 0}, "on_each_pair's_order": {"agree": 1, "disagree": 0}}, "PBE0-D3(BJ) against ωB97M-V": {"on_each_member's_sign": {"agree": 2, "disagree": 0}, "on_each_pair's_order": {"agree": 1, "disagree": 0}, "mean_difference": -3.4, "mean_absolute_difference_as_percent_of_the_mean_size": 2.9, "mean_absolute_difference_in_changes_between_members_as_percent_of_their_mean_size": 7.1}, "r²SCAN-D4 against ωB97M-V": {"on_each_member's_sign": {"agree": 2, "disagree": 0}, "on_each_pair's_order": {"agree": 1, "disagree": 0}, "mean_difference": -8.8, "mean_absolute_difference_as_percent_of_the_mean_size": 7.4, "mean_absolute_difference_in_changes_between_members_as_percent_of_their_mean_size": 1.4}, "LC-ωPBE-D3(BJ) against ωB97M-V": {"on_each_member's_sign": {"agree": 2, "disagree": 0}, "on_each_pair's_order": {"agree": 1, "disagree": 0}, "mean_difference": -2.1, "mean_absolute_difference_as_percent_of_the_mean_size": 1.8, "mean_absolute_difference_in_changes_between_members_as_percent_of_their_mean_size": 7.1}, "CCSD(T) against ωB97M-V": {"on_each_member's_sign": {"agree": 2, "disagree": 0}, "on_each_pair's_order": {"agree": 1, "disagree": 0}, "mean_difference": 12.5, "mean_absolute_difference_as_percent_of_the_mean_size": 10.5, "mean_absolute_difference_in_changes_between_members_as_percent_of_their_mean_size": 4.3}, "ωB97M-V in C-PCM against ωB97M-V": {"on_each_member's_sign": {"agree": 2, "disagree": 0}, "on_each_pair's_order": {"agree": 1, "disagree": 0}, "mean_difference": 0.95, "mean_absolute_difference_as_percent_of_the_mean_size": 0.8, "mean_absolute_difference_in_changes_between_members_as_percent_of_their_mean_size": 2.1}}}, {"quantity": "the path's highest free energy above the separate reactants at 25 °C, in kJ/mol", "methods_and_checks": ["Each cluster is a free molecule, whose name gives the bond that breaks after a dash, or as atoms 1 and 2 of its SMILES, and one step's rate isn't a film's etch rate. The functionals' values are def2-TZVPD single points by PySCF 2.15.1, in SMD water unless another continuum is named, on B3LYP-D4's structures, which a learned potential proposed, and with B3LYP-D4's vibrations. Any CCSD(T) is Psi4 1.11's DLPNO, with MP2's correction to the basis limit and ωB97M-V's solvation. The separate reactants are the cluster alone, and the etchant with its waters, each at 1 mol/L but for water, which is pure. Every method's barrier is along the path whose top is the lowest found by ωB97M-V, though it may start from a minimum beside that path, and every method's highest free energy is on that same path, which needn't be the lowest by the other methods. These calculations missed their check against measurements. ωB97M-V's barriers are 13 kJ/mol (17%) off on average for molecules in water, and order 49 of 53 clearly different pairs rightly, but its differences are about as far off as the measured ones are large. Against films' etch rates it's 27 kJ/mol (30%) off for Si, Ge and their compounds, and 44 (54%) too low for metals' oxides. It orders only 24 of 35 clear pairs of films rightly, and wrongly makes nitride faster than silica in dilute HF, and Ge slower than Si in H₂O₂."], "members": [{"member": "SiF₃–OSiH₃", "ωB97M-V": 112.0, "PBE0-D3(BJ)": 108.1, "r²SCAN-D4": 103.1, "LC-ωPBE-D3(BJ)": 109.4, "CCSD(T)": 124.2, "ωB97M-V in C-PCM": 112.8}, {"member": "Si(OSiH₃)F₂–OSiH₃", "ωB97M-V": 126.0, "PBE0-D3(BJ)": 123.1, "r²SCAN-D4": 117.3, "LC-ωPBE-D3(BJ)": 124.4, "CCSD(T)": 138.8, "ωB97M-V in C-PCM": 127.1}], "agreement": {"margin": 4.0, "all methods": {"on_each_member's_sign": {"agree": 2, "disagree": 0}, "on_each_pair's_order": {"agree": 1, "disagree": 0}}, "PBE0-D3(BJ) against ωB97M-V": {"on_each_member's_sign": {"agree": 2, "disagree": 0}, "on_each_pair's_order": {"agree": 1, "disagree": 0}, "mean_difference": -3.4, "mean_absolute_difference_as_percent_of_the_mean_size": 2.9, "mean_absolute_difference_in_changes_between_members_as_percent_of_their_mean_size": 7.1}, "r²SCAN-D4 against ωB97M-V": {"on_each_member's_sign": {"agree": 2, "disagree": 0}, "on_each_pair's_order": {"agree": 1, "disagree": 0}, "mean_difference": -8.8, "mean_absolute_difference_as_percent_of_the_mean_size": 7.4, "mean_absolute_difference_in_changes_between_members_as_percent_of_their_mean_size": 1.4}, "LC-ωPBE-D3(BJ) against ωB97M-V": {"on_each_member's_sign": {"agree": 2, "disagree": 0}, "on_each_pair's_order": {"agree": 1, "disagree": 0}, "mean_difference": -2.1, "mean_absolute_difference_as_percent_of_the_mean_size": 1.8, "mean_absolute_difference_in_changes_between_members_as_percent_of_their_mean_size": 7.1}, "CCSD(T) against ωB97M-V": {"on_each_member's_sign": {"agree": 2, "disagree": 0}, "on_each_pair's_order": {"agree": 1, "disagree": 0}, "mean_difference": 12.5, "mean_absolute_difference_as_percent_of_the_mean_size": 10.5, "mean_absolute_difference_in_changes_between_members_as_percent_of_their_mean_size": 4.3}, "ωB97M-V in C-PCM against ωB97M-V": {"on_each_member's_sign": {"agree": 2, "disagree": 0}, "on_each_pair's_order": {"agree": 1, "disagree": 0}, "mean_difference": 0.95, "mean_absolute_difference_as_percent_of_the_mean_size": 0.8, "mean_absolute_difference_in_changes_between_members_as_percent_of_their_mean_size": 2.1}}}, {"quantity": "the free energy of the whole reaction with the neutral reagent, between separate molecules with no explicit water at 25 °C, in kJ/mol", "methods_and_checks": ["Each cluster is a free molecule, whose name gives the bond that breaks after a dash, or as atoms 1 and 2 of its SMILES, and one step's rate isn't a film's etch rate. The functionals' values are def2-TZVPD single points by PySCF 2.15.1, in SMD water unless another continuum is named, on B3LYP-D4's structures, which a learned potential proposed, and with B3LYP-D4's vibrations. Any CCSD(T) is Psi4 1.11's DLPNO, with MP2's correction to the basis limit and ωB97M-V's solvation. The separate reactants are the cluster alone, and the etchant with its waters, each at 1 mol/L but for water, which is pure.", "Against eight measured equilibria, ωB97M-V's net reactions are 28 kJ/mol (109%) too favourable for the four in which HF replaces a borate's OH, and 6 (47%) off on average for the rest."], "members": [{"member": "SiF₃–OSiH₃", "ωB97M-V": 1.5, "PBE0-D3(BJ)": 1.7, "r²SCAN-D4": 0.1, "LC-ωPBE-D3(BJ)": 3.7, "CCSD(T)": 4.0, "ωB97M-V in C-PCM": 2.2}, {"member": "Si(OSiH₃)F₂–OSiH₃", "ωB97M-V": 6.5, "PBE0-D3(BJ)": 7.6, "r²SCAN-D4": 5.5, "LC-ωPBE-D3(BJ)": 9.4, "CCSD(T)": 9.1, "ωB97M-V in C-PCM": 7.0}], "agreement": {"margin": 4.0, "all methods": {"on_each_member's_sign": {"agree": 1, "disagree": 0, "too_close_to_tell": 1}, "on_each_pair's_order": {"agree": 1, "disagree": 0}}, "PBE0-D3(BJ) against ωB97M-V": {"on_each_member's_sign": {"agree": 1, "disagree": 0, "too_close_to_tell": 1}, "on_each_pair's_order": {"agree": 1, "disagree": 0}, "mean_difference": 0.65, "mean_absolute_difference_as_percent_of_the_mean_size": null, "mean_absolute_difference_in_changes_between_members_as_percent_of_their_mean_size": 18.0}, "r²SCAN-D4 against ωB97M-V": {"on_each_member's_sign": {"agree": 1, "disagree": 0, "too_close_to_tell": 1}, "on_each_pair's_order": {"agree": 1, "disagree": 0}, "mean_difference": -1.2, "mean_absolute_difference_as_percent_of_the_mean_size": null, "mean_absolute_difference_in_changes_between_members_as_percent_of_their_mean_size": 8.0}, "LC-ωPBE-D3(BJ) against ωB97M-V": {"on_each_member's_sign": {"agree": 1, "disagree": 0, "too_close_to_tell": 1}, "on_each_pair's_order": {"agree": 1, "disagree": 0}, "mean_difference": 2.55, "mean_absolute_difference_as_percent_of_the_mean_size": null, "mean_absolute_difference_in_changes_between_members_as_percent_of_their_mean_size": 14.0}, "CCSD(T) against ωB97M-V": {"on_each_member's_sign": {"agree": 1, "disagree": 0, "too_close_to_tell": 1}, "on_each_pair's_order": {"agree": 1, "disagree": 0}, "mean_difference": 2.55, "mean_absolute_difference_as_percent_of_the_mean_size": null, "mean_absolute_difference_in_changes_between_members_as_percent_of_their_mean_size": 2.0}, "ωB97M-V in C-PCM against ωB97M-V": {"on_each_member's_sign": {"agree": 1, "disagree": 0, "too_close_to_tell": 1}, "on_each_pair's_order": {"agree": 1, "disagree": 0}, "mean_difference": 0.6, "mean_absolute_difference_as_percent_of_the_mean_size": null, "mean_absolute_difference_in_changes_between_members_as_percent_of_their_mean_size": 4.0}}}]}